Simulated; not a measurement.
{"formula": "CsGa2Bi2", "space_group": "I4/mmm", "property": "plasma frequency and Fermi velocity", "method": {"name": "r²SCAN+rVV10", "program": "The DFT code and BoltzTraP2 26.3.1", "known_error": "In our tests on 28 metals, its plasma frequencies missed the measured ones by 13% in the median and were mostly too high, most of all in the magnets Fe and FeSn, at 1.7 and 2.6 times the measured."}, "notes": ["BoltzTraP2 interpolated the bands from 278 irreducible k-points. The sums over the Fermi surface are at 300 K, without spin–orbit coupling. The plasma frequency is Drude's, unscreened. All electrons are taken to have one mean free path λ, which isn't calculated. Correlations that make electrons heavier are left out."], "structure": {"cell": {"a": 4.721, "c": 15.303}, "sites": [["Cs", "2a", 0, 0, 0], ["Ga", "4d", 0, 0.5, 0.25], ["Bi", "4e", 0, 0, 0.3562]], "relaxed_in": "r²SCAN+rVV10", "starting_structure": "a calculated one from the Open Quantum Materials Database"}, "values": {"plasma_frequency_eV": 3.66, "rms_fermi_velocity_1e5_m_per_s": 11.5, "resistivity_times_mean_free_path_1e-16_ohm_m2": 42.6, "lowest_plasma_frequency_eV": 0.51, "highest_plasma_frequency_eV": 4.47, "resistivity_times_mean_free_path_along_best_axis_1e-16_ohm_m2": 28.6, "resistivity_times_mean_free_path_along_worst_axis_1e-16_ohm_m2": null}, "ground_state": {"method": "r²SCAN+rVV10", "program": "dft", "energy_above_hull_meV_per_atom": 0, "magnetic_order": "none"}, "notes_on_the_results": {"notes": ["The plasma frequency is 4.47 eV in the ab plane and 0.51 along c, with a root mean square of 3.66. On their own k-mesh, these sums have 0.13 states per eV and atom at the Fermi level.", "The resistivity times λ is 28.6 × 10⁻¹⁶ Ω m² in the ab plane and 2100 along c, with a harmonic mean of 42.6. A product of over 999 isn't given as a value, since it is only rough, and the k-mesh's noise can make it far too low.", "The remaining notes are on the crystal's structure and ground state.", "Spin–orbit coupling takes the ground state's density of states at the Fermi level from 0.13 to 0.17 per eV per atom."]}, "run_times": {"this_property": ["r²SCAN+rVV10 single point with band energies, 2 runs (5 atoms, 288 k-points): 10 s (bands at 48 k-points) and 18 s (bands at 117 k-points) on 4 vCPUs (Intel Xeon).", "r²SCAN+rVV10 single point with band energies, 3 runs (5 atoms, 288 k-points): from 4 s (bands at 278 k-points) to 6 s (bands at 320 k-points) on 16 vCPUs (AMD EPYC), summing to 15 s.", "BoltzTraP2, band interpolation and Boltzmann transport, 3 runs (5 atoms, 2 bands): from 4 s (48 irreducible k-points) to 5 s (278 irreducible k-points) on 4 vCPUs (AMD EPYC), summing to 14 s.", "Together these used 6.8 vCPU-minutes."]}}